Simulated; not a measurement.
{"material": "amorphous SiO₂/largely crystalline HfO₂ with an oxide layer of 75% Ta and 25% Ba", "family": "dipole layers between amorphous silica and largely crystalline hafnia", "design": {"dopant": "Ta", "codopant": "Ba", "share": 25}, "added_cations_1e14_per_cm2": {"Ba": 1.81, "Ta": 5.44}, "method": "Learned potentials made this structure. NEP89 quenched the two films, and PET-MAD relaxed them, and then, with every mass set to 25 u, melted the middle of the stack at 5000 K, held it at 3200 K for 4.5 ps, cooled it to 1400 K in 9 ps and then to 100 K, and relaxed it. r²SCAN at 500 eV (PAW, Γ point, dipole correction) then relaxed it for up to 12 steps, towards 0.12 eV/Å. Atoms tagged 0 stayed where the potentials put them, and those tagged 2 moved as one body. The undoped stacks' and crystalline oxides' values were calculated beforehand in the DFT code, with the same PAW files. A threshold shift is the vacuum step of a blank, which is the same stack with a layer of HfO₂, less this stack's.", "check_against_measurements": "This method missed its check: for six elements, differences between mean shifts were 0.32 V off, where 0.25 was allowed and predicting no change gives 0.44. That supports a large change's direction, and not its size. The other quantities are unchecked. No measured shift was compared for Ba.", "limits": "There is no silicon channel, gate metal or fixed charge, and the layer was put at the interface by hand. The potentials have no explicit long-range electrostatics. PET-MAD's energies favour large dipoles more than r²SCAN's do, so it probably exaggerates differences between layers. The slab's free faces can set its gap. The melt's height is fixed by an assumed volume for each oxide, which the added thickness mostly repeats.", "note": "This is one small glass. Its step scatters from glass to glass by 0.6 to 1.2 V, depending on the layer, so only the mean of many is a prediction. A state's shares are as the DFT code divides it among the atoms, and another division would give other shares.", "zero_of_the_shifts": "The blank only adds HfO₂ to HfO₂, which should shift nothing, yet its vacuum step lies 0.26 ± 0.05 V from that of the stack with no layer, for an unknown cause. So the zero of these shifts is unsure by about that much, and those from the blank were mostly more negative than the measured ones.", "threshold_shift_of_all_cells_V": {"mean": -0.51, "standard_error": 0.082, "cells": 127, "mean_from_the_stack_with_no_layer": -0.246}, "r2SCAN": {"vacuum_step_hafnia_less_silica_eV": -1.489, "slab_gap_eV": 3.67, "highest_filled_state_shares": {"Si": 0.02, "O": 0.96, "Hf": 0.01, "Ta": 0.01, "Ba": 0.01}, "lowest_empty_state_shares": {"Si": 0.0, "O": 0.35, "Hf": 0.08, "Ta": 0.57, "Ba": 0.0}, "threshold_shift_V": -0.443, "largest_force_left_eV_per_angstrom": 0.1, "dopants": {"Ba": {"effective_coordination_number": 4.54, "oxygen_bond_angstrom": 2.669, "share_of_its_oxygens_on_Si": 0.2, "share_of_its_oxygens_on_Hf": 0.4}, "Ta": {"effective_coordination_number": 5.0, "oxygen_bond_angstrom": 1.944, "share_of_its_oxygens_on_Si": 0.04, "share_of_its_oxygens_on_Hf": 0.7}}, "Si_O_Si_bridges": 48, "oxygens_on_one_Si": 1, "O_O_bonds": 0}, "structure_from_the_learned_potentials": {"cell_angstrom": [10.5, 10.5, 30.0], "elements": "Si O O O O Si Si O O O Si O Si O O Si Si O Si Si O O O O O O O Si O O Si O O O O O O O Si O Si Si O O Si O Si O O O O Si O O O O Si O O O Si O O Si O O Si O O Si Si Si O Hf Hf O O O O O O O O Hf O Hf O O O O O Hf O Hf O Hf O O O O O Hf Hf O O Hf Hf O O O O O Hf Hf O O O O Hf Hf O O O O Hf Hf O O O O Hf Hf O O Hf Hf O Hf Hf O O O Hf O Ta Ta O Ta Ta O O O O O O O O O O Ba O O O O Ta Ba O O Ta", "tags": "0000010110110111001010101011001011000011011001010110110111100001101001002212221211111122212121211221211122121112221111221221121112222221122122111111111111111111111111111", "positions_angstrom": [[2.89, 8.423, 5.902], [7.888, 6.806, 6.25], [8.286, 2.009, 7.228], [9.665, 8.575, 5.754], [4.387, 8.602, 5.326], [9.598, 1.703, 12.762], [6.776, 9.222, 8.783], [4.166, 3.299, 9.948], [0.16, 4.943, 12.701], [8.072, 8.752, 7.919], [10.488, 9.446, 12.199], [0.327, 5.949, 10.309], [1.938, 3.24, 6.969], [7.354, 10.465, 9.674], [8.265, 5.859, 12.999], [9.243, 5.734, 9.993], [1.843, 8.073, 8.443], [3.144, 2.26, 6.489], [8.177, 7.251, 12.16], [1.388, 6.0, 6.444], [6.258, 2.078, 10.66], [4.971, 0.527, 5.736], [1.513, 8.866, 12.47], [1.742, 9.541, 5.544], [8.792, 4.45, 10.874], [8.966, 5.626, 8.438], [8.388, 6.988, 10.568], [9.089, 4.522, 12.498], [0.643, 9.047, 7.902], [0.4, 2.81, 6.664], [0.437, 1.081, 10.204], [2.182, 4.626, 6.206], [4.082, 8.366, 11.854], [8.716, 3.116, 13.158], [7.006, 9.18, 5.491], [5.868, 2.868, 6.181], [1.496, 6.551, 7.975], [10.315, 5.756, 6.146], [2.531, 7.959, 11.561], [5.982, 8.314, 9.898], [8.16, 8.385, 6.325], [6.993, 0.71, 11.092], [8.15, 0.922, 12.149], [10.125, 0.452, 6.274], [8.85, 5.644, 6.815], [2.043, 1.491, 10.174], [0.329, 9.528, 6.364], [2.215, 8.215, 9.99], [4.987, 1.571, 8.24], [10.278, 2.043, 11.298], [2.302, 6.416, 11.949], [9.874, 1.693, 7.246], [0.097, 10.053, 10.689], [5.816, 10.249, 11.768], [2.157, 7.042, 5.466], [6.695, 7.868, 12.392], [5.63, 8.651, 11.447], [2.002, 3.978, 11.124], [9.407, 8.264, 12.526], [5.635, 9.435, 7.656], [4.702, 1.822, 6.648], [6.578, 3.609, 8.542], [3.113, 8.473, 7.519], [1.203, 5.304, 11.53], [10.135, 0.103, 13.259], [1.97, 3.516, 8.554], [2.57, 3.036, 9.966], [10.328, 1.296, 8.73], [8.047, 4.34, 6.35], [5.521, 2.652, 9.354], [7.188, 3.207, 7.072], [5.518, 9.542, 6.043], [3.467, 2.128, 22.846], [10.466, 0.657, 24.239], [1.685, 7.469, 19.293], [6.962, 2.127, 22.85], [5.211, 4.614, 24.616], [5.217, 7.056, 24.667], [4.05, 3.892, 18.816], [5.218, 9.864, 24.612], [7.036, 3.367, 19.109], [8.165, 8.12, 16.814], [8.706, 8.888, 21.106], [3.481, 10.246, 20.598], [1.635, 0.743, 20.753], [10.364, 4.765, 20.469], [10.463, 4.655, 22.659], [10.461, 7.378, 22.854], [10.472, 9.906, 22.655], [8.701, 0.728, 20.1], [1.719, 9.861, 24.61], [5.156, 7.515, 19.4], [3.464, 4.656, 22.66], [3.524, 4.929, 20.482], [10.464, 2.13, 22.853], [7.019, 4.794, 20.605], [1.584, 8.703, 20.96], [3.464, 7.376, 22.856], [8.712, 4.615, 24.614], [3.448, 8.822, 19.25], [6.969, 7.374, 22.848], [10.126, 4.25, 17.105], [8.713, 7.074, 18.498], [1.632, 5.927, 20.67], [1.718, 1.803, 24.662], [3.467, 0.657, 24.237], [5.282, 2.194, 19.259], [8.71, 7.059, 24.674], [1.934, 0.595, 15.479], [5.304, 0.748, 20.73], [8.719, 3.635, 21.11], [3.47, 9.901, 22.655], [6.965, 5.908, 24.243], [8.713, 3.245, 23.141], [5.216, 3.457, 20.991], [3.17, 5.542, 16.345], [3.398, 1.274, 19.096], [0.3, 0.686, 18.703], [6.963, 0.659, 24.242], [8.714, 8.494, 23.138], [5.276, 8.759, 21.016], [1.712, 4.611, 24.615], [8.718, 9.868, 24.607], [5.181, 8.034, 17.328], [8.872, 1.565, 18.173], [1.714, 8.492, 23.138], [7.06, 8.519, 19.099], [0.405, 2.246, 13.771], [10.356, 2.106, 16.624], [5.212, 1.808, 24.669], [5.214, 3.247, 23.141], [5.217, 8.493, 23.14], [1.708, 7.053, 24.668], [6.965, 9.904, 22.658], [10.46, 5.907, 24.244], [7.043, 10.041, 20.521], [1.775, 3.39, 20.692], [1.715, 3.245, 23.139], [3.462, 5.906, 24.246], [8.704, 6.023, 20.32], [8.712, 1.807, 24.668], [6.966, 4.652, 22.66], [10.369, 9.939, 20.472], [3.283, 2.906, 15.184], [1.294, 2.364, 15.378], [3.858, 3.805, 16.729], [6.62, 0.551, 18.54], [6.881, 4.425, 17.373], [1.588, 2.047, 19.23], [6.061, 10.055, 15.671], [5.245, 6.018, 20.815], [2.151, 2.935, 17.526], [0.767, 4.335, 15.613], [5.559, 4.942, 16.205], [8.548, 0.105, 16.93], [6.67, 5.905, 18.71], [5.448, 2.718, 17.179], [8.244, 3.143, 16.912], [8.513, 5.55, 17.047], [0.117, 9.41, 15.906], [3.466, 6.382, 18.962], [10.314, 3.238, 18.987], [1.912, 7.941, 17.247], [3.477, 8.188, 14.917], [3.537, 7.392, 16.501], [4.13, 0.11, 14.199], [10.272, 8.426, 18.998], [0.107, 5.846, 18.525], [6.925, 9.538, 17.144]]}, "structure_after_r2SCAN": {"cell_angstrom": [10.5, 10.5, 30.0], "elements": "Si O O O O Si Si O O O Si O Si O O Si Si O Si Si O O O O O O O Si O O Si O O O O O O O Si O Si Si O O Si O Si O O O O Si O O O O Si O O O Si O O Si O O Si O O Si Si Si O Hf Hf O O O O O O O O Hf O Hf O O O O O Hf O Hf O Hf O O O O O Hf Hf O O Hf Hf O O O O O Hf Hf O O O O Hf Hf O O O O Hf Hf O O O O Hf Hf O O Hf Hf O Hf Hf O O O Hf O Ta Ta O Ta Ta O O O O O O O O O O Ba O O O O Ta Ba O O Ta", "tags": "0000010110110111001010101011001011000011011001010110110111100001101001002212221211111122212121211221211122121112221111221221121112222221122122111111111111111111111111111", "positions_angstrom": [[2.89, 8.423, 5.902], [7.888, 6.806, 6.25], [8.286, 2.009, 7.228], [9.665, 8.575, 5.754], [4.387, 8.602, 5.326], [9.537, 1.717, 12.735], [6.776, 9.222, 8.783], [4.162, 3.303, 9.946], [0.123, 4.92, 12.683], [8.072, 8.752, 7.919], [10.514, 9.461, 12.193], [0.327, 5.931, 10.3], [1.938, 3.24, 6.969], [7.344, 10.464, 9.678], [8.254, 5.883, 12.992], [9.241, 5.75, 9.988], [1.843, 8.073, 8.443], [3.144, 2.26, 6.489], [8.203, 7.279, 12.156], [1.388, 6.0, 6.444], [6.256, 2.084, 10.651], [4.971, 0.527, 5.736], [1.555, 8.924, 12.455], [1.742, 9.541, 5.544], [8.755, 4.473, 10.856], [8.966, 5.626, 8.438], [8.415, 7.022, 10.565], [9.045, 4.531, 12.478], [0.643, 9.047, 7.902], [0.4, 2.81, 6.664], [0.428, 1.091, 10.205], [2.182, 4.626, 6.206], [4.096, 8.315, 11.851], [8.629, 3.124, 13.109], [7.006, 9.18, 5.491], [5.868, 2.868, 6.181], [1.496, 6.551, 7.975], [10.315, 5.756, 6.146], [2.535, 7.956, 11.564], [5.987, 8.311, 9.899], [8.16, 8.385, 6.325], [6.96, 0.706, 11.089], [8.12, 0.898, 12.15], [10.125, 0.452, 6.274], [8.85, 5.644, 6.815], [2.035, 1.505, 10.199], [0.329, 9.528, 6.364], [2.212, 8.202, 9.993], [4.987, 1.571, 8.24], [10.245, 2.054, 11.285], [2.255, 6.431, 11.984], [9.874, 1.693, 7.246], [0.101, 10.062, 10.682], [5.768, 10.259, 11.748], [2.157, 7.042, 5.466], [6.733, 7.922, 12.388], [5.632, 8.655, 11.446], [2.012, 3.991, 11.134], [9.458, 8.26, 12.531], [5.635, 9.435, 7.656], [4.702, 1.822, 6.648], [6.578, 3.609, 8.542], [3.113, 8.473, 7.519], [1.183, 5.302, 11.537], [10.136, 0.127, 13.235], [1.97, 3.516, 8.554], [2.566, 3.047, 9.969], [10.328, 1.296, 8.73], [8.047, 4.34, 6.35], [5.517, 2.658, 9.349], [7.188, 3.207, 7.072], [5.518, 9.542, 6.043], [3.207, 2.309, 22.843], [10.206, 0.838, 24.236], [1.431, 7.635, 19.291], [6.702, 2.308, 22.847], [4.951, 4.796, 24.612], [4.957, 7.237, 24.663], [3.803, 4.06, 18.82], [4.958, 10.045, 24.609], [6.789, 3.517, 19.116], [7.92, 8.279, 16.823], [8.452, 9.064, 21.103], [3.23, 10.41, 20.594], [1.375, 0.917, 20.774], [10.107, 4.94, 20.465], [10.203, 4.836, 22.656], [10.201, 7.56, 22.85], [10.212, 10.088, 22.651], [8.434, 0.893, 20.09], [1.459, 10.043, 24.607], [4.908, 7.683, 19.4], [3.204, 4.837, 22.657], [3.277, 5.106, 20.482], [10.204, 2.311, 22.849], [6.767, 4.958, 20.599], [1.335, 8.88, 20.953], [3.205, 7.558, 22.853], [8.452, 4.796, 24.611], [3.194, 8.992, 19.238], [6.709, 7.556, 22.844], [9.891, 4.406, 17.099], [8.466, 7.24, 18.493], [1.385, 6.097, 20.667], [1.459, 1.984, 24.659], [3.207, 0.838, 24.234], [5.028, 2.354, 19.277], [8.45, 7.24, 24.67], [1.726, 0.728, 15.589], [5.056, 0.93, 20.753], [8.465, 3.81, 21.102], [3.211, 10.082, 22.652], [6.705, 6.09, 24.24], [8.453, 3.426, 23.138], [4.958, 3.633, 20.991], [2.936, 5.684, 16.333], [3.148, 1.437, 19.122], [0.053, 0.856, 18.717], [6.704, 0.84, 24.238], [8.454, 8.676, 23.135], [5.01, 8.94, 21.006], [1.452, 4.792, 24.611], [8.458, 10.049, 24.603], [4.939, 8.199, 17.335], [8.64, 1.736, 18.175], [1.454, 8.674, 23.135], [6.817, 8.664, 19.105], [0.283, 2.297, 13.788], [10.113, 2.268, 16.636], [4.952, 1.989, 24.666], [4.954, 3.428, 23.138], [4.958, 8.674, 23.136], [1.448, 7.235, 24.665], [6.705, 10.086, 22.654], [10.2, 6.088, 24.241], [6.787, 10.204, 20.52], [1.525, 3.56, 20.71], [1.455, 3.426, 23.136], [3.202, 6.088, 24.243], [8.444, 6.192, 20.317], [8.452, 1.989, 24.665], [6.706, 4.834, 22.656], [10.112, 10.108, 20.471], [3.047, 3.046, 15.215], [1.091, 2.491, 15.427], [3.627, 3.961, 16.75], [6.31, 0.676, 18.544], [6.642, 4.584, 17.369], [1.334, 2.215, 19.26], [5.815, 10.199, 15.658], [4.993, 6.195, 20.815], [1.904, 3.092, 17.546], [0.522, 4.469, 15.601], [5.325, 5.084, 16.186], [8.297, 0.267, 16.956], [6.406, 6.052, 18.705], [5.211, 2.881, 17.192], [8.008, 3.297, 16.922], [8.269, 5.702, 17.054], [-0.13, 9.553, 15.929], [3.219, 6.549, 18.951], [10.074, 3.395, 19.0], [1.654, 8.077, 17.24], [3.26, 8.322, 14.942], [3.296, 7.53, 16.527], [3.841, 0.239, 14.182], [10.023, 8.594, 18.998], [-0.146, 6.006, 18.535], [6.669, 9.699, 17.141]]}, "run_times": ["melt and quench of 2 cells with the learned potential PET-MAD, 64 runs (169 atoms): 2,035 to 5,130 s each on 4 vCPUs (AMD EPYC, Intel Xeon).", "r²SCAN relaxation, 128 runs (169 atoms): 124 to 1,449 s each on 16 vCPUs (AMD EPYC, Intel Xeon).", "HSE06 single point, 4 runs (169 atoms): 440 to 736 s each on 16 vCPUs (AMD EPYC, Intel Xeon)."]}